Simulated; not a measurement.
{"film": "amorphous In–Ga–Zn oxide (In:Ga:Zn = 3:2:1)", "defect": "one H in an oxygen vacancy", "method": "Plane-wave PAW DFT in VASP 6.6.1, with the potentials In_d, Ga_d_GW, Zn, O and H, at 450 eV, in a periodic amorphous cell of about 72 metal atoms, made self-consistent at the one k-point (¼, ¼, ¼). Each run begins with a rough one in PBEsol, which in a charged cell gives a BRMIX warning, as it starts from neutral atoms. Every run is a single point at a structure that r²SCAN relaxed in our DFT code, in a cell that a learned potential had quenched. A defect's structure is a minimum from a search about one site. It needn't be the lowest there, nor its charge the stable one. The cell has one defect for about 100 O, and a uniform background cancels any charge. Its O are matched to the perfect film's by the least movement, which also names any vacant site, and a distance from the defect is from the nearest of that site and its H. r²SCAN and LAK are meta-GGAs, and HSE06 is a screened hybrid. A hyperfine coupling, as ESR or ENDOR sees it, is between the cell's one unpaired electron and a nucleus, with the atoms at rest, scalar relativity and no spin–orbit coupling. It has an isotropic (Fermi contact) part and a dipolar one, and its principal values include both. The core's polarisation is included for O, and left out for the metals. The nuclear g-factors are 5.586 for ¹H, −0.758 for ¹⁷O, 1.231 for ¹¹⁵In, 1.344 for ⁶⁹Ga and 0.350 for ⁶⁷Zn, from PySCF's table. An atom's spin is that within its own sphere, so the atoms' spins add up to less than one, and H's small sphere holds only about 37% of a neutral H atom's. The spread is the share of the atoms over which the spin lies, by the participation ratio of their spins' sizes. The pattern's standard deviation is that in field of all the ESR lines together, resolved splittings included, from the couplings of all the cell's In, Ga and H, taken as those isotopes, over all directions, at a g of 2 and in a much greater field. It isn't one line's width, and where one nucleus gives most of it, ESR may see separate lines. In, Ga and Zn count as bonded to O within 2.65, 2.35 and 2.5 Å, and to H within 2.45, 2.2 and 2.25, and H to O within 1.3.", "film's_making": "The film is modelled by 8 cubic, periodic and stoichiometric cells of 174 atoms, with no surface and no hydrogen of their own. A learned potential cooled each from a melt, at 10 K/ps from 1,900 to 700 K, at no pressure. r²SCAN relaxed the cells to zero pressure, though a cube keeps a shear stress of about 1 GPa, and aged them: it put a vacancy (neutral, and +2) or a proton at each O, or a hydride beside each metal atom, relaxed, undid that and relaxed again, and kept any form that was over 0.04 eV lower with no O–O or metal–metal bond. A wider search can still find lower ones. A sputtered or ALD film isn't made so, and its structure may differ.", "known_errors": "Such a form is almost never the stable one, and many sites have none. Of about 2,100, 99% lay over the mean of the two neighbouring charges in HSE06, and a neutral H atom by 1.7 to 3.2 eV. In eight small radicals in r²SCAN, each element's largest principal values were on average within 3% of those of PySCF with all electrons. In another, whose spin lies in a p orbital of O, r²SCAN's isotropic part there was 50% too large, and HSE06's 4%. At a Zn with spin in its d shell, the core's term that is left out can exceed the isotropic coupling. In six defects' cells in r²SCAN, four k-points moved the largest isotropic coupling by at most 3%, though in three the gap closed, so a larger cell, which wasn't tried, might not hold the electron so. LAK's and HSE06's values are at r²SCAN's structure, and would differ at their own. No second code has repeated a film.", "lab_check": "Against the largest principal values at ten nuclei, of interstitial Zn in ZnSe, H in CaF₂, muonium in MgO and the radicals ZnH, GaO and InO, HSE06's median miss was 5%, with eight within 30%, which passes our bars of 15% and three quarters. r²SCAN's was 5%, and LAK's 6%. But the only Ga and In among them, in GaO and InO, were 46 and 68% too small in HSE06, 30 and 44% in r²SCAN, and 10 and 12% in LAK. We found no measured coupling of a vacancy, or in a film.", "series": "Hyperfine couplings: single H atoms in oxygen vacancies in amorphous In–Ga–Zn oxide (In:Ga:Zn = 3:2:1)", "cell": {"name": "cell 8, site 107", "atoms_with_no_defect": "In36 Ga24 Zn12 O102", "side_Å": 13.08, "film's_density_g/cm³": 6.15}, "charge": "0", "hydrogen_is": "H on metal", "metals_about_the_vacant_site_in_the_perfect_film": "InGaZn2", "atoms_within_4_Å_of_the_defect_or_described_below,_by_their_numbers_in_this_cell,_xyz_in_Å": "the vacant site: -2.12 -1.80 0.13; H 173: 0.00 0.00 0.00; Zn 65: -0.65 -0.73 1.45; Zn 64: 1.15 1.27 -0.56; Ga 54: -1.61 -2.68 -1.54; In 17: -2.96 -0.21 -0.70; Zn 62: -3.15 -3.08 1.96; O 153: 0.74 -2.15 1.16; O 91: -1.54 -4.25 -0.46; O 130: 0.20 1.12 -2.34; O 140: -1.77 -1.95 2.71; O 116: -2.31 0.79 1.08; O 148: 0.16 2.67 0.57; O 89: -1.93 -0.99 -2.48; O 105: 0.00 0.48 2.88; O 115: -3.37 -3.25 -2.11; Zn 70: -1.69 2.50 -0.10; O 73: 2.93 0.94 0.26; O 106: -4.72 -1.82 1.90; Ga 58: 0.32 2.18 2.32; Ga 57: 1.41 -2.84 -0.41; O 107: -4.97 -0.66 -0.91; O 87: 0.31 -2.56 -1.98; In 33: 0.48 -0.76 -3.26; In 35: -3.62 -4.94 -0.78; O 112: -4.18 -4.54 1.24; O 144: -2.86 1.72 -1.57; Ga 55: -5.90 -1.43 0.55; O 124: 1.96 2.97 -1.43; Ga 38: 2.01 -2.19 2.51; O 136: 3.17 -2.29 -0.63; Ga 48: 3.91 -0.65 0.14; O 104: 2.38 -0.03 -3.18; Ga 41: -2.73 -0.45 -4.17", "about_this_form": ["In r²SCAN this form's highest filled level lies over the conduction edge or within 0.3 eV of it, so in a larger cell the band may take its electrons."], "electrons": "one more than O²⁻, OH⁻, H⁻ and H₂ need", "spin's_spread": {"r²SCAN": 0.064, "LAK": 0.06, "HSE06": 0.052}, "atom_with_the_most_spin_in_its_sphere": {"r²SCAN": "In 17", "LAK": "In 17", "HSE06": "In 17"}, "nuclei,_which_are_any_H_and_the_atoms_with_the_most_spin_or_contact_density": [{"nucleus": "¹H of atom 173", "neighbours_(and_how_many_O_each_metal_has)": "Zn at 1.74 Å (4 O), Zn at 1.80 Å (4 O); nearest O at 2.55 and 2.60 Å", "spin_in_s,_p_and_d": {"r²SCAN": "0.028 0.000 0.000", "LAK": "0.025 0.000 0.000", "HSE06": "0.023 0.000 0.000"}, "isotropic_coupling_MHz": {"r²SCAN": 110, "LAK": 98, "HSE06": 89}, "principal_values_MHz": {"r²SCAN": [108, 108, 113], "LAK": [96, 96, 101], "HSE06": [87, 87, 93]}}, {"nucleus": "¹¹⁵In of atom 17", "neighbours": "O at 2.07, 2.12, 2.15 and 2.20 Å; nearest metal Ga at 2.94 Å", "from_the_defect_Å": 1.98, "in_the_perfect_film": "O at 2.06, 2.08, 2.10, 2.19 and 2.20 Å; nearest metal Ga at 3.01 Å", "moved_from_there_Å": 0.13, "spin_in_s,_p_and_d": {"r²SCAN": "0.065 0.042 0.008", "LAK": "0.068 0.048 0.007", "HSE06": "0.078 0.044 0.010"}, "isotropic_coupling_MHz": {"r²SCAN": 2039, "LAK": 2007, "HSE06": 2220}, "principal_values_MHz": {"r²SCAN": [1984, 1989, 2143], "LAK": [1946, 1951, 2125], "HSE06": [2160, 2165, 2337]}}, {"nucleus": "¹⁷O of atom 89", "neighbours_(and_how_many_O_each_metal_has)": "Ga at 1.94 Å (5 O), Ga at 1.96 Å (4 O), In at 2.20 Å (4 O), In at 2.54 Å (6 O)", "from_the_defect_Å": 2.74, "in_the_perfect_film": "Ga at 1.89 Å (5 O), Ga at 2.01 Å (5 O), In at 2.20 Å (5 O), In at 2.47 Å (5 O)", "moved_from_there_Å": 0.12, "spin_in_s,_p_and_d": {"r²SCAN": "0.013 0.081 0.000", "LAK": "0.013 0.085 0.000", "HSE06": "0.014 0.084 0.000"}, "isotropic_coupling_MHz": {"r²SCAN": -115, "LAK": -118, "HSE06": -122}, "principal_values_MHz": {"r²SCAN": [-99, -99, -148], "LAK": [-103, -103, -150], "HSE06": [-104, -105, -157]}}, {"nucleus": "⁶⁹Ga of atom 54", "neighbours": "O at 1.90, 1.94, 1.96 and 1.97 Å; nearest metal In at 2.94 Å", "from_the_defect_Å": 1.96, "in_the_perfect_film": "O at 1.87, 1.90, 1.95, 2.00 and 2.01 Å; nearest metal In at 3.01 Å", "moved_from_there_Å": 0.12, "spin_in_s,_p_and_d": {"r²SCAN": "0.040 0.038 0.012", "LAK": "0.039 0.039 0.012", "HSE06": "0.040 0.039 0.013"}, "isotropic_coupling_MHz": {"r²SCAN": 781, "LAK": 769, "HSE06": 758}, "principal_values_MHz": {"r²SCAN": [751, 752, 839], "LAK": [735, 736, 837], "HSE06": [727, 729, 818]}}, {"nucleus": "¹⁷O of atom 116", "neighbours_(and_how_many_O_each_metal_has)": "Ga at 1.82 Å (4 O), In at 2.15 Å (4 O), Zn at 2.16 Å (5 O), Zn at 2.28 Å (4 O)", "from_the_defect_Å": 2.67, "in_the_perfect_film": "Ga at 1.83 Å (4 O), Zn at 2.12 Å (5 O), In at 2.19 Å (5 O), Zn at 2.21 Å (5 O)", "moved_from_there_Å": 0.07, "spin_in_s,_p_and_d": {"r²SCAN": "0.004 0.039 0.000", "LAK": "0.004 0.041 0.000", "HSE06": "0.005 0.040 0.000"}, "isotropic_coupling_MHz": {"r²SCAN": -33.6, "LAK": -36.6, "HSE06": -38.9}, "principal_values_MHz": {"r²SCAN": [-25.9, -26.5, -48.4], "LAK": [-29.1, -29.6, -51.1], "HSE06": [-30.9, -31.1, -54.7]}}, {"nucleus": "⁶⁹Ga of atom 41", "neighbours": "O at 1.92, 1.92, 1.93, 1.94 and 2.02 Å; nearest metal Zn at 3.11 Å", "from_the_defect_Å": 4.55, "in_the_perfect_film": "O at 1.89, 1.90, 1.92, 1.93 and 2.07 Å; nearest metal Zn at 3.10 Å", "moved_from_there_Å": 0.05, "spin_in_s,_p_and_d": {"r²SCAN": "0.006 0.005 0.002", "LAK": "0.005 0.005 0.002", "HSE06": "0.005 0.005 0.002"}, "isotropic_coupling_MHz": {"r²SCAN": 112, "LAK": 104, "HSE06": 102}, "principal_values_MHz": {"r²SCAN": [108, 108, 121], "LAK": [100, 100, 113], "HSE06": [97, 98, 111]}}, {"nucleus": "⁶⁷Zn of atom 65", "neighbours": "O at 1.98, 2.01, 2.09 and 2.28 Å; H at 1.74 Å; nearest metal Ga at 3.19 Å", "from_the_defect_Å": 1.74, "in_the_perfect_film": "O at 1.99, 2.00, 2.03, 2.09 and 2.21 Å; nearest metal Zn at 2.96 Å", "moved_from_there_Å": 0.33, "spin_in_s,_p_and_d": {"r²SCAN": "-0.004 0.001 0.012", "LAK": "-0.005 0.000 0.012", "HSE06": "-0.003 0.002 0.009"}, "isotropic_coupling_MHz": {"r²SCAN": -18.2, "LAK": -20.4, "HSE06": -15.2}, "principal_values_MHz": {"r²SCAN": [-15.6, -17.9, -21.2], "LAK": [-17.6, -20.2, -23.3], "HSE06": [-12.7, -15.2, -17.8]}}], "ESR_pattern's_standard_deviation_mT": {"whole": {"r²SCAN": 212.1, "LAK": 208.7, "HSE06": 230.2}, "without_the_nucleus_that_adds_most": {"r²SCAN": 34.1, "LAK": 32.4, "HSE06": 32.1}}, "run_times": ["r²SCAN single point with spin, and hyperfine couplings, in VASP (174 atoms): 2,700 s on 16 vCPUs (AMD EPYC).", "LAK single point with spin, and hyperfine couplings, in VASP (174 atoms): 2,674 s on 16 vCPUs (AMD EPYC).", "HSE06 single point with spin, and hyperfine couplings, in VASP (174 atoms): 4,032 s on 32 vCPUs (AMD EPYC)."]}